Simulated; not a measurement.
{"formula": "Ba3Zn2P4", "space_group": "C2/m", "property": "surface energy and work function", "of": {"face": "(0 1 0)", "termination": "Ba3Zn2P4, with Ba3Zn2P4 at 2.17 Å beneath it as cut"}, "method": {"name": "r²SCAN+rVV10 on a slab", "program": "dft", "known_error": "In our r²SCAN tests, work functions were 0.2 eV too low on average and up to 0.7 (37 faces of 16 crystals), and five elements' mean surface energies within 21% of measurement; compounds' are untested."}, "notes": ["The surface stress is rough: in our test on one face of a metal, it went from 0.8 to 1.9 N/m with the mesh and the thickness.", "The cut breaks 15.1 Ba–P (3.24 to 3.32 Å) and 3.8 Zn–P (2.51 Å) bonds per nm², for the two new faces together.", "The slab is bare and stoichiometric. A learned potential (PET-OMat) chose its cut and starting positions, from which r²SCAN+rVV10 relaxed it. A reconstruction may have been missed, and no other thickness was tried."], "caution": "The crystal's structure or ground state is in some doubt; see the notes after the results.", "structure": {"cell": {"a": 16.504, "b": 4.348, "c": 6.996, "beta": 113.8}, "sites": [["Ba", "2a", 0, 0, 0], ["Ba", "4i", 0.1446, 0, 0.5783], ["Zn", "4i", 0.3299, 0, 0.0416], ["P", "4i", 0.2059, 0, 0.1545], ["P", "4i", 0.4874, 0, 0.3303]], "relaxed_in": "r²SCAN+rVV10", "starting_structure": "a calculated one, made by putting other elements into a structure from the Materials Project or the Crystallography Open Database and relaxing it with the learned potential PET-OMat", "slab": {"atoms": 45, "thickness_A": 10.9, "surface_cell": {"a": 7.0, "b": 15.1, "gamma": 88.7}}}, "values": {"surface_energy_J_per_m2": 0.91, "work_function_eV": 2.93, "tensile_surface_stress_averaged_over_directions_N_per_m": 0.4, "outer_atoms_move_out_from_slab_middle_A": {"Ba": -0.06, "P": -0.03, "Zn": -0.19}}, "ground_state": {"method": "r²SCAN+rVV10", "program": "dft", "energy_above_hull_meV_per_atom": 8, "magnetic_order": "none"}, "notes_on_the_results": {"notes": ["The remaining notes are on the crystal's structure and ground state.", "The ground state's bands, in r²SCAN+rVV10, touch or overlap only slightly, and that functional can close a real gap."]}, "run_times": {"this_property": ["The learned potential PET-OMat, first guess at the structure, which DFT may not use (9 atoms): 13 s on 4 vCPUs (AMD EPYC).", "The learned potential PET-OMat, screening and relaxations of candidate slabs, 3 runs (at most 112 atoms): from 30 s (1 face) to 4.8 min (15 faces) on 16 vCPUs, summing to 5.9 min.", "r²SCAN+rVV10 relaxation in a fixed cell, 3 runs (cell with vacuum): from 39 s (18 atoms, 54 k-points, 5 steps) to 2.2 min (54 atoms, 25 k-points, 4 steps) on 16 vCPUs (Intel Xeon), summing to 4.3 min.", "r²SCAN+rVV10 single point, 6 runs: from 34 s (18 atoms, 104 k-points, cell with vacuum) to 2.5 min (54 atoms, 49 k-points, cell with vacuum) on 16 vCPUs (Intel Xeon), summing to 7.0 min.", "Together these used 4.6 vCPU-hours.", "These runs were for 3 cuts of its faces together."]}}